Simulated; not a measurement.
{"film": "amorphous InGaZnO₄ (cooled at 3 K/ps)", "defect": "an oxygen vacancy", "method": "Plane-wave PAW DFT in VASP 6.6.1, with the potentials In_d, Ga_d_GW, Zn, O and H, at 450 eV, in a periodic amorphous cell of about 72 metal atoms, made self-consistent at the one k-point (¼, ¼, ¼). Each run begins with a rough one in PBEsol, which in a charged cell gives a BRMIX warning, as it starts from neutral atoms. Every run is a single point at a structure that r²SCAN relaxed in our DFT code, in a cell that a learned potential had quenched. A defect's structure is a minimum from a search about one site. It needn't be the lowest there, nor its charge the stable one. The cell has one defect for about 100 O, and a uniform background cancels any charge. Its O are matched to the perfect film's by the least movement, which also names any vacant site, and a distance from the defect is from the nearest of that site and its H. The O K edge is the absorption of X-rays by one O's 1s electron, in the dipole approximation, as the mean of three polarisations. The cell is made self-consistent, without spin, with a whole 1s electron or half of one taken from that O and from the cell, in the meta-GGA r²SCAN or LAK. With that density held, the empty levels are found at four special k-points. A line's energy is its level, plus the cost in total energy of the whole hole in the same functional, plus one constant for each method, which puts crystalline ZnO's highest peak at 537.6 eV, the median of seven published spectra, which span 1.1 eV. Lines are Gaussians, 1 eV wide at half height, and there are no vibrations or excitations of a second electron. Everything is for 528 to 548 eV. The edge is where the cross-section first reaches 0.25 Mb, the mean energy is weighted by it, and a peak is a maximum that stands out by 3% of the highest. An initial-state shift is the depth of r²SCAN's 1s level with no hole, less the mean in the perfect cell. For that, the levels of the half of the atoms that lie furthest from the defect are aligned with the perfect cell's. The O is the hydroxyl's, or at a vacancy the one within 4 Å whose level the vacancy changes most, up or down. It's compared with the O at the same site of the perfect film. A film's spectrum would be the mean over all its O. The initial-state shifts aren't corrected for the charged defect's periodic images or background. In, Ga and Zn count as bonded to O within 2.65, 2.35 and 2.5 Å, and to H within 2.45, 2.2 and 2.25, and H to O within 1.3.", "film's_making": "The film is modelled by 8 cubic, periodic and stoichiometric cells of 168 atoms, with no surface and no hydrogen of their own. A learned potential cooled each from a melt, at 3 K/ps from 1,900 to 700 K, at no pressure. r²SCAN relaxed the cells to zero pressure, though a cube keeps a shear stress of about 1 GPa, and aged them: it put a vacancy (neutral, and +2) or a proton at each O, or a hydride beside each metal atom, relaxed, undid that and relaxed again, and kept any form that was over 0.04 eV lower with no O–O or metal–metal bond. A wider search can still find lower ones. A sputtered or ALD film isn't made so, and its structure may differ.", "known_errors": "At three sites in r²SCAN with a whole hole, a 3×3×3 mesh in place of the four k-points changed the cross-section by 1% on average, and moved the edge and peaks by at most 0.1 eV, though a faint peak can come or go. No larger cell was tried, and no second code has repeated a spectrum.", "lab_check": "Six measured peaks of crystalline β-Ga₂O₃, In₂O₃ and Mg(OH)₂ were compared with our nearest ones. On the scale that we had fixed beforehand, from the highest peaks of ZnO and MgO, r²SCAN's with a whole hole were 1.0 eV off on average, or 30% of the peaks' spacing, which misses our bar of 15%. That matched different peaks of MgO, so after seeing the spectra we set the scale here on ZnO alone. On it the miss is 0.5 eV (15%) with a whole hole in either functional, which is no fresh test. Half a hole does as well on the oxides, but gives no separate first peak in the hydroxide. The heights weren't checked, and we found no measured spectrum of a film like these or of a defect.", "series": "O K edges: oxygen vacancies in amorphous InGaZnO₄ (cooled at 3 K/ps)", "cell": {"name": "cell 1, site 100", "atoms_with_no_defect": "In24 Ga24 Zn24 O96", "side_Å": 12.86, "film's_density_g/cm³": 5.88}, "charge": "+2", "metals_about_the_vacant_site_in_the_perfect_film": "Ga3", "atoms_within_4_Å_of_the_defect_or_described_below,_by_their_numbers_in_this_cell,_xyz_in_Å": "the vacant site: 0.00 0.00 0.00; O 129: 1.21 -0.21 0.80; Ga 45: 1.08 -0.36 -1.21; O 91: 0.01 1.26 -1.20; Ga 24: -1.23 1.73 0.28; Ga 46: 1.43 -2.04 1.05; Ga 47: 1.42 1.16 2.01; O 137: -0.14 -1.02 -2.54; O 131: -2.60 0.77 -0.88; O 120: 1.91 -2.07 -0.77; O 126: 0.24 2.50 1.54; O 81: -2.03 1.34 1.90; O 138: -0.12 -2.97 0.94; In 12: -1.55 0.67 -2.78; O 136: 2.45 0.46 -2.25; Zn 68: -1.79 -2.45 1.81; In 10: 1.51 2.47 -2.34; O 124: 0.64 0.60 3.64; O 115: -1.31 3.52 -0.44; Zn 56: -3.61 -0.91 -0.71; O 85: -3.35 -1.53 1.10; In 6: -0.99 -2.91 -2.43; O 114: 2.08 3.37 -0.57", "about_this_form": ["A wider search in r²SCAN has since found a lower form at this site and charge.", "The film doesn't go back once this defect is undone, so its changes include a lasting rearrangement."], "O": "atom 91", "is": "the most changed O within 4 Å", "neighbours_(and_how_many_O_each_metal_has)": "Ga at 1.94 Å (5 O), Ga at 1.99 Å (5 O), In at 2.24 Å (5 O), In at 2.30 Å (6 O)", "from_the_defect_Å": 1.74, "in_the_perfect_film": "Ga at 1.94 Å (5 O), In at 2.16 Å (5 O), In at 2.16 Å (6 O), Ga at 2.31 Å (5 O)", "moved_from_there_Å": 1.03, "initial-state_shift_in_r²SCAN_eV": 0.13, "of_which_the_change_from_the_perfect_film_eV": 0.61, "absorption_in_the_perfect_film": {"cross-section_in_Mb_at_every_0.5_eV_from_528_eV": {"r²SCAN, whole hole": "0.00 0.00 0.00 0.00 0.01 0.03 0.09 0.18 0.28 0.45 0.63 0.69 0.75 0.80 0.72 0.65 0.62 0.67 0.78 0.86 0.91 0.95 0.99 0.97 0.91 0.79 0.62 0.48 0.40 0.35 0.31 0.27 0.26 0.26 0.28 0.33 0.37 0.36 0.35 0.34 0.31", "r²SCAN, half a hole": "0.00 0.00 0.00 0.01 0.03 0.08 0.14 0.21 0.31 0.47 0.56 0.65 0.77 0.78 0.71 0.64 0.62 0.72 0.85 0.91 0.95 1.00 1.08 1.21 1.33 1.20 0.93 0.70 0.56 0.47 0.38 0.33 0.32 0.32 0.37 0.42 0.42 0.42 0.41 0.38 0.35", "LAK, whole hole": "0.00 0.00 0.00 0.00 0.01 0.03 0.09 0.18 0.27 0.43 0.59 0.64 0.73 0.80 0.71 0.63 0.60 0.64 0.76 0.83 0.86 0.90 0.92 0.93 0.90 0.80 0.64 0.48 0.40 0.35 0.31 0.27 0.25 0.26 0.28 0.33 0.37 0.36 0.34 0.33 0.30"}, "peaks_in_eV_(and_Mb)": {"r²SCAN, whole hole": "534.4 (0.80), 539.1 (0.99), 546.1 (0.37)", "r²SCAN, half a hole": "534.3 (0.79), 540.0 (1.33), 545.7 (0.42)", "LAK, whole hole": "534.4 (0.80), 539.3 (0.93), 546.0 (0.37)"}, "edge_eV": {"r²SCAN, whole hole": 531.87, "r²SCAN, half a hole": 531.76, "LAK, whole hole": 531.91}, "mean_energy_eV": {"r²SCAN, whole hole": 538.68, "r²SCAN, half a hole": 538.99, "LAK, whole hole": 538.72}}, "absorption_with_the_defect": {"cross-section_in_Mb_at_every_0.5_eV_from_528_eV": {"r²SCAN, whole hole": "0.00 0.00 0.00 0.00 0.00 0.01 0.03 0.09 0.21 0.40 0.76 1.17 1.27 0.97 0.65 0.56 0.53 0.47 0.45 0.52 0.65 0.74 0.76 0.82 0.82 0.79 0.79 0.71 0.63 0.55 0.47 0.45 0.41 0.37 0.35 0.35 0.32 0.32 0.32 0.31 0.31", "r²SCAN, half a hole": "0.00 0.00 0.00 0.00 0.01 0.03 0.07 0.14 0.23 0.39 0.70 1.08 1.23 1.09 0.89 0.76 0.61 0.52 0.51 0.58 0.70 0.76 0.82 0.87 0.90 0.96 0.99 0.94 0.84 0.72 0.67 0.61 0.53 0.49 0.46 0.41 0.39 0.38 0.35 0.35 0.39", "LAK, whole hole": "0.00 0.00 0.00 0.00 0.00 0.01 0.03 0.10 0.23 0.43 0.77 1.13 1.19 0.91 0.64 0.54 0.51 0.44 0.43 0.51 0.63 0.71 0.72 0.78 0.78 0.75 0.76 0.70 0.63 0.55 0.46 0.44 0.40 0.36 0.36 0.35 0.33 0.32 0.31 0.30 0.31"}, "peaks_in_eV_(and_Mb)": {"r²SCAN, whole hole": "533.8 (1.29), 539.7 (0.83)", "r²SCAN, half a hole": "534.0 (1.23), 540.9 (0.99)", "LAK, whole hole": "533.8 (1.22), 539.7 (0.79)"}, "edge_eV": {"r²SCAN, whole hole": 532.12, "r²SCAN, half a hole": 532.1, "LAK, whole hole": 532.06}, "mean_energy_eV": {"r²SCAN, whole hole": 538.82, "r²SCAN, half a hole": 539.09, "LAK, whole hole": 538.83}}, "change_from_the_perfect_film_eV": {"edge": {"r²SCAN, whole hole": 0.25, "r²SCAN, half a hole": 0.34, "LAK, whole hole": 0.16}, "mean energy": {"r²SCAN, whole hole": 0.14, "r²SCAN, half a hole": 0.1, "LAK, whole hole": 0.11}}, "run_times": ["r²SCAN ground state, with core levels and field gradients, in VASP, 2 runs (167 to 168 atoms): 471 to 709 s each on 16 vCPUs (AMD EPYC, Intel Xeon).", "r²SCAN single point with a core hole, and its absorption at that density, in VASP, 2 runs (167 to 168 atoms): 3,372 to 3,471 s each on 16 vCPUs (AMD EPYC).", "r²SCAN single point with half a core hole, and its absorption at that density, in VASP, 2 runs (167 to 168 atoms): 2,510 to 3,515 s each on 16 vCPUs (AMD EPYC).", "LAK single point with a core hole, and its absorption at that density, in VASP, 2 runs (167 to 168 atoms): 2,596 to 3,886 s each on 16 vCPUs (AMD EPYC).", "LAK ground state, with core levels and field gradients, in VASP, 2 runs (167 to 168 atoms): 669 to 875 s each on 16 vCPUs (Intel Xeon)."]}